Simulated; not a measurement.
{"material": "amorphous La₀.₆Be₀.₄O₁.₃ on GaSb", "family": "amorphous insulators on silicon, germanium and other cubic channels", "design": {"channel": "GaSb", "host": "La", "guest": "Be", "share": 0.4, "nitrogen": 0}, "what": "one periodic stack of amorphous La₀.₆Be₀.₄O₁.₃ and GaSb(001), with two interfaces", "formula": "Be28Ga48La42O103Sb40", "method": "A stack is periodic, with two abrupt interfaces on GaSb(001), and has no native oxide, interlayer, hydrogen or fixed charge. Both of the channel's faces end in Ga. The insulator has just enough extra anions to take the electrons of the faces' cut bonds. The insulator was melted and quenched between the faces by the learned potential PET-MAD, with every mass set to 25 u, under restraints that keep the channel whole, its back bonds free of anions, the anions apart and the film unpolarised. Then r²SCAN relaxed it for up to about eight steps at one k-point, with the channel's inner planes held, and lined up the two sides by the potentials at their atoms. The insulator's edges are medians over 6 cells of the glass alone, which PET-MAD quenched and r²SCAN relaxed. They are from PBE0 with 1/ε∞ of exact exchange, in one snapshot of PET-MAD's zero-point and 300 K vibrations. The channel's edges are HSE06's at r²SCAN's lattice, with the valence edge raised as spin–orbit coupling raises r²SCAN's. The code is our DFT code, but for the channel's lattice and spin–orbit shift and the glass's ε∞, which are VASP's.", "check_against_measurements": {"summary": "This method failed its check, against internal photoemission from one group on 12 channels and photoemission from seven groups on silicon. Between channels, a change in the insulator's conduction edge over the channel's valence edge was 0.68 eV off (root mean square), where 0.5 was allowed and predicting no change gives 0.70. A change of insulator was 0.69 eV off for electrons, against 0.64, and 0.87 for holes, against 0.92. Without silica, both were about twice as far off as predicting no change. Against internal photoemission, the conduction edges of insulators other than silica lay 0.5 eV too low on silicon, on average, and 0.5 eV too high on germanium. Barriers for holes were 0.7 eV too high on average, and Al₂O₃'s and HfO₂'s on silicon 0.9 to 2.3 eV too high. Nine of the alloy channels weren't compared, SiGe among them. The channel's gap, which the barrier for electrons subtracts, is unchecked, as are the density, the permittivity and the bonds.", "properties": {}}, "caveats": ["The potential feels no long-range field, and it sets where the ions near the interface end up, and so the interface's dipole. Melting eight pairs again in r²SCAN moved their mean barriers by up to 0.7 eV, and the standard errors leave that out.", "A stack has a gap if r²SCAN gives it over 0.3 eV at its one k-point. The others are averaged in, and the mean is unsound if they are the majority.", "By our own rule, a cell is partly crystallised if its cations' strongest Bragg peak is over half a perfect crystal's. Glassy ones have 0.15 to 0.4 of it, and some lie between.", "The hybrid's gaps of these glasses can miss those of real films by about 2 eV either way. Silica's is 9.9 eV against a measured 8.9 (Afanas'ev and Stesmans, 2000)."], "this_stack": {"electron_barrier_ev": 2.069, "hole_barrier_ev": 3.159, "r2scan_gap_at_one_k_point_ev": 1.161}, "mean_of_all_stacks": {"electron_barrier_ev": 2.536, "hole_barrier_ev": 2.693, "percent_with_a_gap": 80.0}, "partly_crystallised": false, "strongest_bragg_peak_of_the_cations": 0.182, "mean_atom_of_the_channel_faces": {"bonds_to_insulator_anions": 2.0, "bonds_to_insulator_cations": 0.0, "bonds_along_the_face": 0.0, "share_with_under_four_bonds": 0.0}, "largest_force_left_ev_angstrom": 0.696, "quench_ps": 15.0, "structure_from_learned_potential": {"lattice_angstrom": [[12.272, 0.0, 0.0], [0.0, 12.272, 0.0], [0.0, 0.0, 33.439]], "sites_fractional": [["Ga", 0.0108, 0.0116, 0.4561], ["Ga", 0.2186, 0.205, 0.46], ["Ga", 0.0382, 0.5434, 0.4614], ["Ga", 0.2404, 0.743, 0.4642], ["Ga", 0.5355, 0.0033, 0.4646], ["Ga", 0.7282, 0.2079, 0.4631], ["Ga", 0.5028, 0.521, 0.4644], ["Ga", 0.7127, 0.7136, 0.455], ["Sb", 0.1282, 0.3753, 0.4158], ["Sb", 0.3799, 0.113, 0.4188], ["Sb", 0.1278, 0.8723, 0.4138], ["Sb", 0.3737, 0.6295, 0.4151], ["Sb", 0.6162, 0.3658, 0.4201], ["Sb", 0.8696, 0.1201, 0.4123], ["Sb", 0.6238, 0.8697, 0.4111], ["Sb", 0.8798, 0.6252, 0.4156], ["Ga", 0.9982, 0.2519, 0.3682], ["Ga", 0.2536, 0.9982, 0.3683], ["Ga", 0.9996, 0.7506, 0.3675], ["Ga", 0.2513, 0.4994, 0.3682], ["Ga", 0.496, 0.2471, 0.3698], ["Ga", 0.7488, 0.9959, 0.3661], ["Ga", 0.4953, 0.7491, 0.3663], ["Ga", 0.7473, 0.4912, 0.3708], ["Sb", 0.125, 0.125, 0.3211], ["Sb", 0.375, 0.375, 0.3211], ["Sb", 0.125, 0.625, 0.3211], ["Sb", 0.375, 0.875, 0.3211], ["Sb", 0.625, 0.125, 0.3211], ["Sb", 0.875, 0.375, 0.3211], ["Sb", 0.625, 0.625, 0.3211], ["Sb", 0.875, 0.875, 0.3211], ["Ga", 0.0, 0.0, 0.2752], ["Ga", 0.25, 0.25, 0.2752], ["Ga", 0.0, 0.5, 0.2752], ["Ga", 0.25, 0.75, 0.2752], ["Ga", 0.5, 0.0, 0.2752], ["Ga", 0.75, 0.25, 0.2752], ["Ga", 0.5, 0.5, 0.2752], ["Ga", 0.75, 0.75, 0.2752], ["Sb", 0.125, 0.375, 0.2294], ["Sb", 0.375, 0.125, 0.2294], ["Sb", 0.125, 0.875, 0.2294], ["Sb", 0.375, 0.625, 0.2294], ["Sb", 0.625, 0.375, 0.2294], ["Sb", 0.875, 0.125, 0.2294], ["Sb", 0.625, 0.875, 0.2294], ["Sb", 0.875, 0.625, 0.2294], ["Ga", 0.0, 0.25, 0.1835], ["Ga", 0.25, 0.0, 0.1835], ["Ga", 0.0, 0.75, 0.1835], ["Ga", 0.25, 0.5, 0.1835], ["Ga", 0.5, 0.25, 0.1835], ["Ga", 0.75, 0.0, 0.1835], ["Ga", 0.5, 0.75, 0.1835], ["Ga", 0.75, 0.5, 0.1835], ["Sb", 0.125, 0.125, 0.1376], ["Sb", 0.375, 0.375, 0.1376], ["Sb", 0.125, 0.625, 0.1376], ["Sb", 0.375, 0.875, 0.1376], ["Sb", 0.625, 0.125, 0.1376], ["Sb", 0.875, 0.375, 0.1376], ["Sb", 0.625, 0.625, 0.1376], ["Sb", 0.875, 0.875, 0.1376], ["Ga", 0.0098, 0.9924, 0.0934], ["Ga", 0.2508, 0.2515, 0.0927], ["Ga", 0.0, 0.5008, 0.0923], ["Ga", 0.2553, 0.7492, 0.0878], ["Ga", 0.5054, 0.9936, 0.0902], ["Ga", 0.7476, 0.2525, 0.0924], ["Ga", 0.5048, 0.5016, 0.0902], ["Ga", 0.7467, 0.7539, 0.0905], ["Sb", 0.1317, 0.3856, 0.0464], ["Sb", 0.383, 0.131, 0.0493], ["Sb", 0.1345, 0.8861, 0.041], ["Sb", 0.3998, 0.636, 0.0396], ["Sb", 0.6393, 0.3827, 0.0438], ["Sb", 0.8898, 0.1295, 0.0531], ["Sb", 0.6396, 0.8825, 0.0382], ["Sb", 0.8841, 0.6361, 0.0468], ["Ga", 0.02, 0.2352, 0.0048], ["Ga", 0.2316, 0.0545, 0.0006], ["Ga", 0.9803, 0.7848, 0.999], ["Ga", 0.2978, 0.4786, 0.0022], ["Ga", 0.4845, 0.275, 0.0035], ["Ga", 0.8072, 0.0015, 0.0001], ["Ga", 0.5606, 0.7252, 0.9867], ["Ga", 0.7637, 0.5254, 0.9965], ["Be", 0.4267, 0.8642, 0.6936], ["O", 0.1393, 0.7835, 0.8394], ["O", 0.8578, 0.6001, 0.5494], ["La", 0.4433, 0.6065, 0.6978], ["O", 0.8407, 0.2589, 0.8822], ["Be", 0.1017, 0.6507, 0.8381], ["La", 0.7565, 0.2807, 0.9443], ["Be", 0.4828, 0.5915, 0.8144], ["La", 0.8037, 0.306, 0.6204], ["O", 0.7555, 0.5576, 0.6239], ["Be", 0.2089, 0.9737, 0.7195], ["O", 0.5455, 0.6421, 0.6371], ["O", 0.811, 0.6535, 0.7532], ["O", 0.096, 0.6091, 0.8866], ["Be", 0.5745, 0.0548, 0.6956], ["La", 0.1798, 0.7825, 0.9129], ["Be", 0.023, 0.4127, 0.5916], ["O", 0.281, 0.8245, 0.5108], ["O", 0.8427, 0.9908, 0.8731], ["O", 0.603, 0.8358, 0.7881], ["O", 0.0932, 0.1903, 0.862], ["O", 0.8471, 0.5107, 0.698], ["O", 0.6416, 0.9999, 0.7347], ["O", 0.9766, 0.6349, 0.8198], ["La", 0.9209, 0.8186, 0.7326], ["La", 0.4915, 0.0268, 0.6144], ["Be", 0.6585, 0.6013, 0.6494], ["O", 0.4255, 0.4906, 0.5099], ["O", 0.8968, 0.3312, 0.7507], ["La", 0.2064, 0.4373, 0.6363], ["O", 0.1534, 0.6307, 0.4874], ["Be", 0.244, 0.1837, 0.7619], ["La", 0.4597, 0.8157, 0.8686], ["La", 0.2501, 0.759, 0.7803], ["La", 0.9437, 0.5947, 0.6455], ["O", 0.9786, 0.9364, 0.5025], ["O", 0.2472, 0.3481, 0.8397], ["O", 0.6581, 0.3491, 0.5736], ["Be", 0.9176, 0.071, 0.7029], ["O", 0.3276, 0.6896, 0.8898], ["La", 0.7026, 0.0122, 0.8218], ["O", 0.1629, 0.6168, 0.6496], ["O", 0.7836, 0.0771, 0.9529], ["La", 0.2836, 0.1979, 0.5733], ["O", 0.3934, 0.4637, 0.6543], ["O", 0.1406, 0.8399, 0.5978], ["O", 0.6874, 0.3526, 0.6797], ["O", 0.26, 0.2666, 0.5081], ["O", 0.0311, 0.382, 0.8236], ["La", 0.9776, 0.2031, 0.801], ["O", 0.5759, 0.3148, 0.7785], ["Be", 0.7511, 0.6239, 0.582], ["O", 0.4879, 0.9186, 0.5073], ["Be", 0.4767, 0.2603, 0.7506], ["Be", 0.3358, 0.0341, 0.9142], ["La", 0.4817, 0.5098, 0.5828], ["La", 0.7312, 0.2166, 0.7298], ["La", 0.2026, 0.0151, 0.8448], ["O", 0.8115, 0.2751, 0.5011], ["O", 0.1116, 0.1078, 0.5725], ["La", 0.7381, 0.6936, 0.8147], ["La", 0.4828, 0.2995, 0.6645], ["O", 0.7696, 0.5074, 0.8424], ["Be", 0.8295, 0.0413, 0.5751], ["O", 0.434, 0.3889, 0.7339], ["La", 0.8802, 0.8066, 0.5406], ["O", 0.2869, 0.5078, 0.5784], ["O", 0.7252, 0.002, 0.5558], ["La", 0.9849, 0.2419, 0.5317], ["O", 0.6263, 0.3867, 0.8998], ["La", 0.0206, 0.0586, 0.6303], ["O", 0.1231, 0.4704, 0.7157], ["O", 0.2204, 0.0615, 0.7554], ["Be", 0.73, 0.4665, 0.691], ["O", 0.6117, 0.9255, 0.8722], ["Be", 0.612, 0.8829, 0.7441], ["O", 0.3158, 0.074, 0.956], ["Be", 0.5127, 0.7668, 0.7681], ["O", 0.3538, 0.1549, 0.6412], ["La", 0.4194, 0.0153, 0.7572], ["La", 0.9634, 0.1126, 0.91], ["O", 0.1046, 0.1168, 0.4802], ["O", 0.8983, 0.9597, 0.6833], ["O", 0.3885, 0.7783, 0.6591], ["O", 0.8845, 0.1754, 0.6775], ["O", 0.8813, 0.1561, 0.5836], ["O", 0.7547, 0.7564, 0.5884], ["La", 0.7059, 0.3155, 0.8365], ["Be", 0.5613, 0.2665, 0.5724], ["O", 0.0459, 0.0039, 0.8054], ["O", 0.5539, 0.2616, 0.9553], ["O", 0.9443, 0.2777, 0.9609], ["O", 0.8346, 0.8601, 0.7953], ["La", 0.2762, 0.513, 0.8814], ["Be", 0.0758, 0.01, 0.7597], ["O", 0.1978, 0.586, 0.8132], ["O", 0.4471, 0.4708, 0.8093], ["O", 0.7865, 0.171, 0.794], ["Be", 0.4738, 0.7492, 0.6227], ["O", 0.3547, 0.3442, 0.9886], ["O", 0.4689, 0.9841, 0.6863], ["La", 0.2256, 0.4471, 0.518], ["O", 0.9972, 0.4015, 0.6391], ["La", 0.7303, 0.8884, 0.9203], ["La", 0.9448, 0.489, 0.8672], ["Be", 0.6462, 0.0828, 0.5361], ["La", 0.9581, 0.8538, 0.847], ["O", 0.5267, 0.1781, 0.7191], ["O", 0.3683, 0.2058, 0.7738], ["O", 0.5576, 0.6398, 0.8468], ["La", 0.1433, 0.9541, 0.5385], ["O", 0.6316, 0.5973, 0.4744], ["O", 0.5566, 0.8523, 0.6114], ["O", 0.0044, 0.4675, 0.5068], ["O", 0.7889, 0.7343, 0.882], ["La", 0.4269, 0.2555, 0.8434], ["O", 0.8815, 0.8822, 0.9772], ["La", 0.7482, 0.8835, 0.6402], ["O", 0.5906, 0.1648, 0.8433], ["Be", 0.1452, 0.5956, 0.7037], ["Be", 0.4982, 0.4118, 0.7734], ["O", 0.3584, 0.9037, 0.8088], ["O", 0.4445, 0.6701, 0.7799], ["La", 0.2564, 0.2573, 0.9329], ["O", 0.6417, 0.5907, 0.5574], ["La", 0.6649, 0.582, 0.9046], ["O", 0.2573, 0.6462, 0.7208], ["Be", 0.523, 0.3411, 0.9213], ["O", 0.1247, 0.1491, 0.9792], ["O", 0.6459, 0.6018, 0.9771], ["O", 0.1148, 0.3857, 0.9015], ["O", 0.809, 0.7341, 0.6803], ["O", 0.6382, 0.1003, 0.4877], ["La", 0.1973, 0.8006, 0.6706], ["O", 0.8962, 0.9452, 0.5951], ["O", 0.5664, 0.7634, 0.9332], ["O", 0.313, 0.8855, 0.7222], ["O", 0.9067, 0.3926, 0.5684], ["Be", 0.124, 0.3225, 0.8567], ["O", 0.0767, 0.9553, 0.8932], ["O", 0.3292, 0.1315, 0.8831], ["La", 0.7456, 0.454, 0.5228], ["La", 0.588, 0.7758, 0.5466], ["O", 0.4139, 0.7088, 0.5804], ["O", 0.9951, 0.0946, 0.7372], ["O", 0.1556, 0.2679, 0.7592], ["La", 0.9537, 0.5206, 0.7591], ["O", 0.1937, 0.0121, 0.6731], ["O", 0.0346, 0.668, 0.7102], ["O", 0.6567, 0.5709, 0.6962], ["O", 0.3166, 0.921, 0.8973], ["O", 0.6354, 0.0864, 0.6555], ["O", 0.1559, 0.2169, 0.6544], ["O", 0.5196, 0.8083, 0.724], ["O", 0.3263, 0.0112, 0.5507], ["O", 0.2327, 0.5173, 0.9547], ["Be", 0.961, 0.5217, 0.5487], ["Be", 0.7739, 0.6314, 0.7088], ["La", 0.0499, 0.5132, 0.9555], ["O", 0.8264, 0.488, 0.9466], ["La", 0.0345, 0.291, 0.7022], ["La", 0.2481, 0.4329, 0.7753], ["O", 0.1067, 0.8973, 0.7354], ["O", 0.5656, 0.1456, 0.5626], ["O", 0.0511, 0.5447, 0.5816], ["O", 0.1257, 0.3423, 0.5729], ["Be", 0.2416, 0.1257, 0.6603], ["O", 0.4079, 0.3589, 0.9034], ["Be", 0.3702, 0.92, 0.5225], ["O", 0.4538, 0.3096, 0.592], ["O", 0.0488, 0.7014, 0.9611], ["O", 0.7378, 0.7897, 0.5012], ["La", 0.2277, 0.6881, 0.5727]]}, "structure_after_r2scan": {"lattice_angstrom": [[12.272, 0.0, 0.0], [0.0, 12.272, 0.0], [0.0, 0.0, 33.439]], "sites_fractional": [["Ga", 0.9885, 0.0131, 0.4506], ["Ga", 0.2071, 0.2151, 0.4583], ["Ga", 0.0308, 0.5328, 0.4597], ["Ga", 0.2308, 0.7368, 0.4602], ["Ga", 0.5227, 0.0059, 0.4627], ["Ga", 0.7103, 0.2172, 0.4609], ["Ga", 0.4948, 0.5299, 0.4624], ["Ga", 0.7163, 0.7194, 0.4564], ["Sb", 0.1238, 0.3763, 0.413], ["Sb", 0.3695, 0.115, 0.4187], ["Sb", 0.1195, 0.8742, 0.4121], ["Sb", 0.3699, 0.6344, 0.4122], ["Sb", 0.6044, 0.3703, 0.4177], ["Sb", 0.8539, 0.128, 0.4099], ["Sb", 0.6225, 0.8722, 0.412], ["Sb", 0.8758, 0.6235, 0.4152], ["Ga", 0.9951, 0.2504, 0.3674], ["Ga", 0.2511, 0.9968, 0.3679], ["Ga", 0.9965, 0.7475, 0.367], ["Ga", 0.2505, 0.4991, 0.3672], ["Ga", 0.4907, 0.2438, 0.3692], ["Ga", 0.7448, 0.9934, 0.365], ["Ga", 0.4982, 0.7526, 0.3658], ["Ga", 0.7439, 0.4896, 0.3706], ["Sb", 0.125, 0.125, 0.3211], ["Sb", 0.375, 0.375, 0.3211], ["Sb", 0.125, 0.625, 0.3211], ["Sb", 0.375, 0.875, 0.3211], ["Sb", 0.625, 0.125, 0.3211], ["Sb", 0.875, 0.375, 0.3211], ["Sb", 0.625, 0.625, 0.3211], ["Sb", 0.875, 0.875, 0.3211], ["Ga", 0.0, 0.0, 0.2752], ["Ga", 0.25, 0.25, 0.2752], ["Ga", 0.0, 0.5, 0.2752], ["Ga", 0.25, 0.75, 0.2752], ["Ga", 0.5, 0.0, 0.2752], ["Ga", 0.75, 0.25, 0.2752], ["Ga", 0.5, 0.5, 0.2752], ["Ga", 0.75, 0.75, 0.2752], ["Sb", 0.125, 0.375, 0.2294], ["Sb", 0.375, 0.125, 0.2294], ["Sb", 0.125, 0.875, 0.2294], ["Sb", 0.375, 0.625, 0.2294], ["Sb", 0.625, 0.375, 0.2294], ["Sb", 0.875, 0.125, 0.2294], ["Sb", 0.625, 0.875, 0.2294], ["Sb", 0.875, 0.625, 0.2294], ["Ga", 0.0, 0.25, 0.1835], ["Ga", 0.25, 0.0, 0.1835], ["Ga", 0.0, 0.75, 0.1835], ["Ga", 0.25, 0.5, 0.1835], ["Ga", 0.5, 0.25, 0.1835], ["Ga", 0.75, 0.0, 0.1835], ["Ga", 0.5, 0.75, 0.1835], ["Ga", 0.75, 0.5, 0.1835], ["Sb", 0.125, 0.125, 0.1376], ["Sb", 0.375, 0.375, 0.1376], ["Sb", 0.125, 0.625, 0.1376], ["Sb", 0.375, 0.875, 0.1376], ["Sb", 0.625, 0.125, 0.1376], ["Sb", 0.875, 0.375, 0.1376], ["Sb", 0.625, 0.625, 0.1376], ["Sb", 0.875, 0.875, 0.1376], ["Ga", 0.008, 0.993, 0.0932], ["Ga", 0.2523, 0.2495, 0.0938], ["Ga", 0.9979, 0.5023, 0.0924], ["Ga", 0.253, 0.75, 0.0872], ["Ga", 0.5055, 0.9922, 0.0905], ["Ga", 0.7475, 0.252, 0.0924], ["Ga", 0.5006, 0.5047, 0.0899], ["Ga", 0.7446, 0.7549, 0.0908], ["Sb", 0.1292, 0.381, 0.0491], ["Sb", 0.3773, 0.1241, 0.0501], ["Sb", 0.1255, 0.8806, 0.0404], ["Sb", 0.3896, 0.6317, 0.0377], ["Sb", 0.6318, 0.3799, 0.0448], ["Sb", 0.8831, 0.1239, 0.0521], ["Sb", 0.6358, 0.88, 0.0387], ["Sb", 0.8743, 0.63, 0.0469], ["Ga", 0.0142, 0.2363, 0.0069], ["Ga", 0.2207, 0.0512, 0.0023], ["Ga", 0.9723, 0.7709, 0.9986], ["Ga", 0.2855, 0.4695, 0.002], ["Ga", 0.4794, 0.2676, 0.0054], ["Ga", 0.8034, 0.9908, 0.999], ["Ga", 0.5498, 0.7265, 0.9883], ["Ga", 0.7451, 0.5228, 0.9975], ["Be", 0.4266, 0.865, 0.6933], ["O", 0.1337, 0.7734, 0.8394], ["O", 0.8452, 0.5837, 0.5448], ["La", 0.4489, 0.6106, 0.698], ["O", 0.8251, 0.2427, 0.884], ["Be", 0.0925, 0.6428, 0.8369], ["La", 0.7513, 0.2749, 0.9451], ["Be", 0.4774, 0.6036, 0.8106], ["La", 0.7714, 0.3064, 0.6112], ["O", 0.7433, 0.5392, 0.6212], ["Be", 0.2217, 0.9611, 0.7276], ["O", 0.5462, 0.6499, 0.6366], ["O", 0.7964, 0.6363, 0.7551], ["O", 0.0853, 0.6, 0.885], ["Be", 0.5688, 0.0755, 0.692], ["La", 0.1668, 0.7675, 0.9141], ["Be", 0.0195, 0.4087, 0.5931], ["O", 0.2813, 0.8154, 0.5059], ["O", 0.833, 0.9753, 0.8726], ["O", 0.5827, 0.8969, 0.7697], ["O", 0.0794, 0.1786, 0.8586], ["O", 0.8396, 0.502, 0.6975], ["O", 0.6811, 0.9985, 0.7058], ["O", 0.9668, 0.6316, 0.8186], ["La", 0.9142, 0.8015, 0.7343], ["La", 0.488, 0.0316, 0.6082], ["Be", 0.6545, 0.5957, 0.6484], ["O", 0.4237, 0.4939, 0.5083], ["O", 0.9056, 0.3075, 0.74], ["La", 0.2093, 0.4635, 0.6325], ["O", 0.1464, 0.6216, 0.4812], ["Be", 0.2387, 0.1716, 0.7618], ["La", 0.449, 0.8077, 0.8734], ["La", 0.2544, 0.7475, 0.7834], ["La", 0.9344, 0.586, 0.6443], ["O", 0.9639, 0.9391, 0.4975], ["O", 0.2341, 0.3362, 0.8374], ["O", 0.6182, 0.3585, 0.5688], ["Be", 0.9368, 0.0365, 0.6966], ["O", 0.3171, 0.6766, 0.8904], ["La", 0.7013, 0.9972, 0.8177], ["O", 0.1451, 0.6281, 0.6513], ["O", 0.7854, 0.0703, 0.9527], ["La", 0.2606, 0.1994, 0.5779], ["O", 0.3925, 0.4773, 0.6534], ["O", 0.0851, 0.8474, 0.5708], ["O", 0.6882, 0.3409, 0.6762], ["O", 0.2368, 0.268, 0.5082], ["O", 0.0122, 0.3748, 0.8179], ["La", 0.9788, 0.1901, 0.7941], ["O", 0.5424, 0.3224, 0.7904], ["Be", 0.7477, 0.6162, 0.5806], ["O", 0.484, 0.9202, 0.5059], ["Be", 0.4746, 0.2594, 0.7539], ["Be", 0.3203, 0.0279, 0.9175], ["La", 0.4757, 0.5239, 0.5829], ["La", 0.7526, 0.1937, 0.7203], ["La", 0.1932, 0.9989, 0.8466], ["O", 0.7938, 0.2864, 0.498], ["O", 0.0889, 0.111, 0.5592], ["La", 0.7231, 0.683, 0.8161], ["La", 0.4763, 0.2949, 0.6659], ["O", 0.7549, 0.4908, 0.8412], ["Be", 0.7824, 0.0468, 0.5713], ["O", 0.43, 0.3809, 0.7332], ["La", 0.9022, 0.796, 0.5435], ["O", 0.2788, 0.5501, 0.5755], ["O", 0.6621, 0.0306, 0.5603], ["La", 0.9712, 0.2463, 0.5257], ["O", 0.6143, 0.3662, 0.8972], ["La", 0.9946, 0.0454, 0.6149], ["O", 0.1203, 0.4605, 0.7128], ["O", 0.2167, 0.0475, 0.7634], ["Be", 0.7251, 0.4551, 0.6879], ["O", 0.6266, 0.8675, 0.8602], ["Be", 0.5944, 0.9141, 0.7205], ["O", 0.3087, 0.0744, 0.959], ["Be", 0.5301, 0.7869, 0.7566], ["O", 0.3489, 0.1455, 0.6423], ["La", 0.4219, 0.0162, 0.7671], ["La", 0.951, 0.0969, 0.9067], ["O", 0.0877, 0.1232, 0.471], ["O", 0.9314, 0.9244, 0.6755], ["O", 0.3785, 0.79, 0.6561], ["O", 0.8954, 0.1397, 0.6716], ["O", 0.851, 0.1554, 0.5759], ["O", 0.7726, 0.7402, 0.5919], ["La", 0.6967, 0.2956, 0.8341], ["Be", 0.5115, 0.2852, 0.5676], ["O", 0.0332, 0.9856, 0.8072], ["O", 0.5496, 0.2539, 0.9573], ["O", 0.9445, 0.3, 0.9649], ["O", 0.8205, 0.8437, 0.795], ["La", 0.2616, 0.5017, 0.8781], ["Be", 0.0709, 0.9856, 0.7623], ["O", 0.1845, 0.5752, 0.8119], ["O", 0.4158, 0.4969, 0.8018], ["O", 0.783, 0.1651, 0.7905], ["Be", 0.4806, 0.7616, 0.6241], ["O", 0.3512, 0.3374, 0.9907], ["O", 0.4791, 0.9835, 0.6949], ["La", 0.2219, 0.455, 0.5201], ["O", 0.9965, 0.3962, 0.6395], ["La", 0.7272, 0.8648, 0.9177], ["La", 0.9346, 0.4838, 0.8631], ["Be", 0.5972, 0.107, 0.5327], ["La", 0.952, 0.8383, 0.8453], ["O", 0.5384, 0.1761, 0.7257], ["O", 0.3594, 0.2033, 0.7736], ["O", 0.5448, 0.6315, 0.8483], ["La", 0.1441, 0.9709, 0.5201], ["O", 0.6284, 0.6006, 0.4708], ["O", 0.5666, 0.8609, 0.6156], ["O", 0.0057, 0.4561, 0.5059], ["O", 0.7848, 0.704, 0.8847], ["La", 0.4149, 0.2416, 0.8439], ["O", 0.8728, 0.868, 0.9763], ["La", 0.7474, 0.8691, 0.645], ["O", 0.566, 0.1299, 0.8344], ["Be", 0.1376, 0.5883, 0.7056], ["Be", 0.4756, 0.4176, 0.7747], ["O", 0.3491, 0.899, 0.8166], ["O", 0.4732, 0.6916, 0.7767], ["La", 0.2475, 0.2546, 0.9352], ["O", 0.6346, 0.6028, 0.5556], ["La", 0.6542, 0.56, 0.9035], ["O", 0.2529, 0.6386, 0.7219], ["Be", 0.5142, 0.3252, 0.9215], ["O", 0.1145, 0.1464, 0.9809], ["O", 0.6331, 0.6039, 0.9759], ["O", 0.0993, 0.372, 0.8982], ["O", 0.8021, 0.7187, 0.6822], ["O", 0.6166, 0.1131, 0.4852], ["La", 0.1901, 0.7973, 0.6794], ["O", 0.8465, 0.9469, 0.5881], ["O", 0.5535, 0.7773, 0.9364], ["O", 0.3285, 0.8746, 0.7294], ["O", 0.9041, 0.3834, 0.5677], ["Be", 0.1143, 0.3063, 0.856], ["O", 0.063, 0.9392, 0.895], ["O", 0.3137, 0.1211, 0.8851], ["La", 0.7192, 0.4635, 0.5175], ["La", 0.6027, 0.7943, 0.5487], ["O", 0.4286, 0.7346, 0.5783], ["O", 0.9886, 0.0595, 0.7369], ["O", 0.1499, 0.2524, 0.7532], ["La", 0.9472, 0.5036, 0.7565], ["O", 0.2103, 0.9939, 0.6818], ["O", 0.0274, 0.6557, 0.7157], ["O", 0.6495, 0.557, 0.6941], ["O", 0.3044, 0.9109, 0.9037], ["O", 0.5916, 0.1396, 0.6502], ["O", 0.141, 0.168, 0.642], ["O", 0.5388, 0.7937, 0.7098], ["O", 0.3174, 0.978, 0.5553], ["O", 0.219, 0.4842, 0.9529], ["Be", 0.9487, 0.5063, 0.5478], ["Be", 0.7665, 0.616, 0.71], ["La", 0.0336, 0.4874, 0.9542], ["O", 0.8016, 0.476, 0.9478], ["La", 0.0408, 0.2732, 0.692], ["La", 0.2363, 0.4219, 0.7719], ["O", 0.1171, 0.8743, 0.7422], ["O", 0.5029, 0.1674, 0.5536], ["O", 0.0322, 0.5392, 0.5826], ["O", 0.1336, 0.3511, 0.5766], ["Be", 0.2382, 0.0992, 0.6591], ["O", 0.3988, 0.3454, 0.9042], ["Be", 0.3686, 0.9039, 0.5226], ["O", 0.4102, 0.3312, 0.591], ["O", 0.0421, 0.683, 0.9626], ["O", 0.7491, 0.7908, 0.5026], ["La", 0.2466, 0.735, 0.5741]]}, "definitions": "The barrier for holes is the channel's valence edge less the insulator's, and that for electrons is the insulator's conduction edge less the channel's. By our own rule, the glass's valence edge passes over one filled level for every 20 anions, which in oxides usually puts it 0.2 to 0.7 eV under the highest, and with nitrogen can put it further. Its conduction edge passes over up to as many empty levels that are spread over fewer than ten atoms.", "run_times": ["r²SCAN and HSE06 on the channel's crystal in our DFT code (8 atoms): 64 s on 16 vCPUs (AMD EPYC).", "melt, quench and vibrations of the glass with PET-MAD, 6 runs (108 atoms): 2,262 to 2,686 s each on 4 vCPUs (AMD EPYC).", "r²SCAN relaxation of the glass in our DFT code, 6 runs (108 atoms): 210 to 685 s each on 16 vCPUs (AMD EPYC, Intel Xeon).", "levels of the glass in our DFT code, once with HSE06 and twice with dielectric-dependent PBE0, 6 runs (108 atoms): 259 to 440 s each on 16 vCPUs (AMD EPYC, Intel Xeon).", "melt and quench of the insulator on the channel with PET-MAD, 10 runs (261 atoms): 634 to 1,539 s each on 16 vCPUs (AMD EPYC, Intel Xeon).", "r²SCAN relaxation of the stack in our DFT code, 10 runs (261 atoms): 400 to 1,445 s each on 16 vCPUs (AMD EPYC, Intel Xeon)."]}